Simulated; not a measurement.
{"formula": "BaLa2Te3", "space_group": "P-3m1", "property": "plasma frequency and Fermi velocity", "method": {"name": "r²SCAN+rVV10", "program": "The DFT code and BoltzTraP2 26.3.1", "known_error": "In our tests on 28 metals, its plasma frequencies missed the measured ones by 13% in the median and were mostly too high, most of all in the magnets Fe and FeSn, at 1.7 and 2.6 times the measured."}, "notes": ["BoltzTraP2 interpolated the bands from 846 irreducible k-points. The sums over the Fermi surface are at 300 K, without spin–orbit coupling. The plasma frequency is Drude's, unscreened. All electrons are taken to have one mean free path λ, which isn't calculated. Correlations that make electrons heavier are left out."], "values": {"plasma_frequency_eV": 2.75, "rms_fermi_velocity_1e5_m_per_s": 4.66, "resistivity_times_mean_free_path_1e-16_ohm_m2": 32.3, "lowest_plasma_frequency_eV": 2.02, "highest_plasma_frequency_eV": 3.05, "resistivity_times_mean_free_path_along_best_axis_1e-16_ohm_m2": 26.3, "resistivity_times_mean_free_path_along_worst_axis_1e-16_ohm_m2": 59.2}, "structure": {"cell": {"a": 4.669, "c": 11.56}, "sites": [["Ba", "1a", 0, 0, 0], ["La", "2d", "1/3", "2/3", 0.3479], ["Te", "1b", 0, 0, 0.5], ["Te", "2d", "1/3", "2/3", 0.8153]], "relaxed_in": "r²SCAN+rVV10", "starting_structure": "a calculated one from the Open Quantum Materials Database"}, "ground_state": {"method": "r²SCAN+rVV10", "program": "dft", "energy_above_hull_meV_per_atom": 15, "magnetic_order": "none"}, "notes_on_the_results": {"notes": ["The plasma frequency is 3.05 eV in the ab plane and 2.02 along c, with a root mean square of 2.75. On their own k-mesh, these sums have 0.49 states per eV and atom at the Fermi level.", "The resistivity times λ is 26.3 × 10⁻¹⁶ Ω m² in the ab plane and 59.2 along c, with a harmonic mean of 32.3."]}, "run_times": {"this_property": ["r²SCAN+rVV10 single point with band energies (6 atoms, 243 k-points, bands at 50 k-points): 19 s on 4 vCPUs (AMD EPYC).", "r²SCAN+rVV10 single point with band energies, 6 runs (6 atoms, 243 k-points): from 9 s (bands at 119 k-points) to 21 s (bands at 846 k-points) on 16 vCPUs (AMD EPYC), summing to 73 s.", "BoltzTraP2, band interpolation and Boltzmann transport, 4 runs (6 atoms, 4 bands): from 4 s (50 irreducible k-points) to 6 s (846 irreducible k-points) on 4 vCPUs (Intel Xeon), summing to 18 s.", "Together these used 22 vCPU-minutes."]}}